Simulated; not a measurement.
{"formula": "BaAg5Al7", "space_group": "Imm2", "property": "relaxed structure and formation energy", "method": {"name": "r²SCAN", "program": "dft", "known_error": "On alloys and other crystals with few anions or none in our tests, it missed measured formation enthalpies by 0.05 eV per atom and volumes by 1.5% on average. Its competing phases and elements may have used any of our builds. Put on one zero, their energies agreed within 0.13 meV per atom in nine of ten, but about one magnetic run in fifty ended in another state."}, "notes": ["A learned potential took the relaxation's first steps, and DFT finished it. No distortion of lower symmetry was looked for, except any that an order of spins or orbitals brings, so the crystal may be unstable against one.", "The hull is built from a list of measured and predicted phases of these elements, in the same method. Most of those were relaxed by a learned potential and then loosely by DFT, which in a few left the potential's cell as it was.", "In our tests the cohesive energies of 22 transition metals missed by 0.4 eV per atom on average, and a compound carries its elements' errors in proportion.", "The states at the Fermi level are averaged over about 0.1 eV.", "A label such as Ag1 counts that element's sites, in the structure's order.", "The formation energy is relative to bcc Ba, fcc Ag and fcc Al.", "Our list of phases has no other structure of this formula, so none was compared."], "values": {"formation_energy_eV_per_atom": -0.13, "energy_above_hull_meV_per_atom": 28, "cohesive_energy_eV_per_atom": 3.32, "band_gap_eV": 0.0, "states_at_fermi_level_per_eV_per_atom": 0.24, "unenhanced_sommerfeld_coefficient_mJ_per_K2_per_mol_of_atoms": 0.58, "density_g_per_cm3": 5.92, "volume_Å3_per_atom": 18.69, "magnetic_order": "none", "dimensions_of_bonding": 3, "is_polar": true, "nearest_neighbours_Å": {"Al–Al": 2.65, "Ag–Al": 2.67, "Ag–Ag": 2.73, "Ba–Al": 3.34}, "neighbours": {"Ba": "10 Al at 3.34 to 3.57 Å and 10 Ag (2 at 3.45, 4 at 3.55 and 4 at 3.64 Å)", "Ag1": "4 Ag at 2.81 Å, 6 Al (2 at 2.84, 2 at 3.02 and 2 at 3.04 Å) and 2 Ba at 3.45 Å [distorted icosahedron]", "Ag2": "7 Al at 2.67 to 2.97 Å, 3 Ag (1 at 2.73, 1 at 2.76 and 1 at 2.81 Å) and 2 Ba at 3.55 and 3.64 Å [icosahedron]", "Al1": "5 Al (1 at 2.65, 2 at 2.83 and 2 at 2.95 Å), 4 Ag at 2.87 Å and 1 Ba at 3.35 Å", "Al2": "7 Al (1 at 2.65, 2 at 2.85 and 4 at 3.30 Å), 6 Ag (4 at 2.97 and 2 at 3.02 Å) and 1 Ba at 3.34 Å", "Al3": "4 Ag at 2.67 Å, 6 Al (2 at 2.83, 2 at 2.95 and 2 at 3.20 Å) and 2 Ba at 3.57 Å", "Al4": "5 Ag (2 at 2.71, 2 at 2.72 and 1 at 3.04 Å), 5 Al at 2.83 to 3.20 Å and 2 Ba at 3.53 Å [distorted icosahedron]", "Al5": "8 Al at 2.70 to 3.37 Å, 5 Ag (1 at 2.84, 2 at 2.85 and 2 at 2.94 Å) and 1 Ba at 3.38 Å"}, "lowest_mixture_of_other_formulas": [{"formula": "Ba2Ag5Al5", "space_group": "Amm2", "share_of_atoms": 0.462, "formation_energy_eV_per_atom": -0.306, "structure_is_from": "the Materials Project"}, {"formula": "AgAl", "space_group": "Pmmn", "share_of_atoms": 0.385, "formation_energy_eV_per_atom": -0.043, "structure_is_from": "Alexandria"}, {"formula": "Al", "share_of_atoms": 0.154}], "energy_above_that_mixture_meV_per_atom": 28}, "structure": {"cell": {"a": 5.495, "b": 9.465, "c": 9.343}, "sites": [["Ba", "2a", 0, 0, 0], ["Ag", "2b", 0, 0.5, 0.2765], ["Ag", "8e", 0.2486, 0.2576, 0.7499], ["Al", "2a", 0, 0, 0.3587], ["Al", "2a", 0, 0, 0.6422], ["Al", "2b", 0, 0.5, 0.7437], ["Al", "4d", 0, 0.2652, 0.4979], ["Al", "4d", 0, 0.3574, 0.0094]], "relaxed_in": "r²SCAN", "before_relaxation": {"source": "a calculated one from the Alexandria database", "space_group": "Imm2", "cell": {"a": 5.54, "b": 9.565, "c": 9.396}, "sites": [["Ba", "2a", 0, 0, 0], ["Ag", "2b", 0, 0.5, 0.276], ["Ag", "8e", 0.2486, 0.2581, 0.7505], ["Al", "2a", 0, 0, 0.3597], ["Al", "2a", 0, 0, 0.6438], ["Al", "2b", 0, 0.5, 0.739], ["Al", "4d", 0, 0.2696, 0.4981], ["Al", "4d", 0, 0.3567, 0.0091]]}}, "notes_on_the_results": {"notes": ["The relaxed crystal is itself among the listed phases, one from Alexandria.", "No lower state came from starting with parallel spins."]}, "run_times": {"relaxation_and_ground_state": ["The learned potential PET-MAD, first guess at the structure, which DFT may not use (13 atoms): 11 s on 4 vCPUs (Intel Xeon).", "r²SCAN single point, 2 runs (13 atoms): 17 s (160 k-points, light settings) and 27 s (45 k-points, spin-polarised) on 4 vCPUs.", "r²SCAN single point, 3 runs (13 atoms): from 10 s (160 k-points, spin-polarised, light settings) to 14 s (360 k-points) on 16 vCPUs (AMD EPYC), summing to 35 s.", "r²SCAN relaxation (13 atoms, 160 k-points, 5 steps): 15 s on 16 vCPUs (AMD EPYC).", "r²SCAN single point with band energies (13 atoms, 180 k-points, bands at 145 k-points): 19 s on 16 vCPUs (AMD EPYC).", "Together these used 22 vCPU-minutes."]}}